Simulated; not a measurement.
{"series": "Ir(CH3C(O)CHC(CH2)O)(CO)2* → Ir(CO)2* + CH3C(O)CHC(CH2)O*, on the clean faces of conductors", "what_changes": "the face", "about": "These values are gathered from the members' own records, and the series may have further members that aren't given here. A pair of members is compared in the methods that have both. The methods disagree on it if two put it in opposite orders, each by more than any stated margin, and it's otherwise too close to tell if one is within that margin. Signs are counted likewise. A percentage is null where the mean size is within the margin. Agreement between methods doesn't show that they're right.", "quantities": [{"quantity": "the reaction's energy, in eV", "methods_and_checks": ["Plane-wave PAW DFT. rev-vdW-DF2 made the structures and vibrations, from starts that learned potentials proposed, and r²SCAN+rVV10, optB88-vdW and RPBE are single points on those structures. optB88-vdW is close kin to rev-vdW-DF2, so their agreement shows little, and RPBE has no dispersion, so it binds large fragments too weakly. A star marks what is adsorbed. Each fragment is alone in its cell on a clean face, where a film that grows is crowded and rough. Energies are electronic, with no zero-point energy unless they say so. Against 9 binding energies of H, O and small molecules on Ru, Rh and Ir, derived from measurements, the mean absolute error was 0.33 eV (29% of the mean size) in rev-vdW-DF2, 0.49 (43%) in r²SCAN+rVV10, 0.33 (29%) in optB88-vdW and 0.29 (25%) in RPBE. In rev-vdW-DF2, all of them were too strong. RPBE's error is mostly that of NH₃ and two alkanes, which it binds too weakly or not at all. In rev-vdW-DF2, 7 differences between them of over 0.2 eV (0.61 on average) were 25% off, and 100% had the right sign. So rev-vdW-DF2 missed our pass mark (0.2 eV and 25%, with differences under 50% off and 85% right in sign). Trends between faces are barely tested. No measured case had a halogen, a precursor or a large ligand, or was on Mo or a compound. In all 26 whole reactions that were checked against tabulated enthalpies (of metal halides, carbonyls and RuO₄), all four methods put the way from the gaseous precursor to the film too far uphill, by a mean 1.6 to 1.9 eV a molecule (47% to 57% of the mean size). Their spread doesn't show this error, and how it's shared among the steps is unknown."], "members": [{"member": "Ir(100)", "rev-vdW-DF2": -0.32, "r²SCAN+rVV10": -0.35, "optB88-vdW": -0.28, "RPBE": -0.25}, {"member": "IrAl(110)", "rev-vdW-DF2": -0.34, "r²SCAN+rVV10": -0.37, "optB88-vdW": -0.42, "RPBE": -0.63}, {"member": "IrSi(011)", "note": "Ir(CH3C(O)CHC(CH2)O)(CO)2* is 0.51 eV higher in rev-vdW-DF2 in the lowest pose found with no bond past the usual limit.", "rev-vdW-DF2": -1.35, "r²SCAN+rVV10": -1.48, "optB88-vdW": -1.13, "RPBE": -0.84}], "agreement": {"margin": 0.05, "all methods but RPBE": {"on_each_member's_sign": {"agree": 3, "disagree": 0}, "on_each_pair's_order": {"agree": 2, "disagree": 0, "too_close_to_tell": 1}}, "all methods": {"on_each_member's_sign": {"agree": 3, "disagree": 0}, "on_each_pair's_order": {"agree": 2, "disagree": 0, "too_close_to_tell": 1}}, "r²SCAN+rVV10 against rev-vdW-DF2": {"on_each_member's_sign": {"agree": 3, "disagree": 0}, "on_each_pair's_order": {"agree": 2, "disagree": 0, "too_close_to_tell": 1}, "mean_difference": -0.0633, "mean_absolute_difference_as_percent_of_the_mean_size": 9.5, "mean_absolute_difference_in_changes_between_members_as_percent_of_their_mean_size": 9.7}, "optB88-vdW against rev-vdW-DF2": {"on_each_member's_sign": {"agree": 3, "disagree": 0}, "on_each_pair's_order": {"agree": 2, "disagree": 0, "too_close_to_tell": 1}, "mean_difference": 0.06, "mean_absolute_difference_as_percent_of_the_mean_size": 16.9, "mean_absolute_difference_in_changes_between_members_as_percent_of_their_mean_size": 29.1}, "RPBE against rev-vdW-DF2": {"on_each_member's_sign": {"agree": 3, "disagree": 0}, "on_each_pair's_order": {"agree": 2, "disagree": 0, "too_close_to_tell": 1}, "mean_difference": 0.0967, "mean_absolute_difference_as_percent_of_the_mean_size": 43.3, "mean_absolute_difference_in_changes_between_members_as_percent_of_their_mean_size": 77.7}}}, {"quantity": "the barrier, as the rise from the reactants to the highest of them, the top and the products, in eV", "methods_and_checks": ["Plane-wave PAW DFT. rev-vdW-DF2 made the structures and vibrations, from starts that learned potentials proposed, and r²SCAN+rVV10, optB88-vdW and RPBE are single points on those structures. optB88-vdW is close kin to rev-vdW-DF2, so their agreement shows little, and RPBE has no dispersion, so it binds large fragments too weakly. A star marks what is adsorbed. Each fragment is alone in its cell on a clean face, where a film that grows is crowded and rough. Energies are electronic, with no zero-point energy unless they say so. Against 15 barriers of small molecules on Ru, Rh, Ir and NiAl, derived from measurements (three are those of functionals that match molecular beams, one of them RPBE), the mean absolute error was 0.41 eV (46% of the mean size) in rev-vdW-DF2, 0.50 (55%) in r²SCAN+rVV10, 0.35 (39%) in optB88-vdW and 0.16 (18%) in RPBE. On average rev-vdW-DF2 put the 7 from the gas 0.56 eV (77%) too low, the 5 splittings on the surface 0.29 eV (31%) too low and the 3 recombinations 0.28 eV (22%) too high. In rev-vdW-DF2, 29 differences between them of over 0.2 eV (0.87 on average) were 58% off, and 86% had the right sign. So rev-vdW-DF2 missed our pass mark (0.2 eV and 25%, with differences under 50% off and 85% right in sign). RPBE met it. Trends between faces are barely tested. No measured case had a halogen, a precursor or a large ligand, or was on Mo or a silicide. In all 26 whole reactions that were checked against tabulated enthalpies (of metal halides, carbonyls and RuO₄), all four methods put the way from the gaseous precursor to the film too far uphill, by a mean 1.6 to 1.9 eV a molecule (47% to 57% of the mean size). Their spread doesn't show this error, and how it's shared among the steps is unknown."], "members": [{"member": "Ir(100)", "note": "In DFT a rough band between a minimum of the reactants and one of the products showed no saddle above both, so the top is the highest minimum on it.", "rev-vdW-DF2": 0.5, "r²SCAN+rVV10": 0.55, "optB88-vdW": 0.48, "RPBE": 0.45}, {"member": "IrAl(110)", "rev-vdW-DF2": 1.03, "r²SCAN+rVV10": 1.07, "optB88-vdW": 1.03, "RPBE": 0.8}, {"member": "IrSi(011)", "note": "The Ir–O distance is already 2.44 Å in the minimum before this saddle, as such a bond is stretched in the reactant too. Ir(CH3C(O)CHC(CH2)O)(CO)2* is 0.51 eV higher in rev-vdW-DF2 in the lowest pose found with no bond past the usual limit.", "rev-vdW-DF2": 0.48, "r²SCAN+rVV10": 0.6, "optB88-vdW": 0.42, "RPBE": 0.45}], "agreement": {"margin": 0.05, "all methods but RPBE": {"on_each_member's_sign": {"agree": 3, "disagree": 0}, "on_each_pair's_order": {"agree": 2, "disagree": 0, "too_close_to_tell": 1}}, "all methods": {"on_each_member's_sign": {"agree": 3, "disagree": 0}, "on_each_pair's_order": {"agree": 2, "disagree": 0, "too_close_to_tell": 1}}, "r²SCAN+rVV10 against rev-vdW-DF2": {"on_each_member's_sign": {"agree": 3, "disagree": 0}, "on_each_pair's_order": {"agree": 2, "disagree": 0, "too_close_to_tell": 1}, "mean_difference": 0.07, "mean_absolute_difference_as_percent_of_the_mean_size": 10.4, "mean_absolute_difference_in_changes_between_members_as_percent_of_their_mean_size": 14.5}, "optB88-vdW against rev-vdW-DF2": {"on_each_member's_sign": {"agree": 3, "disagree": 0}, "on_each_pair's_order": {"agree": 2, "disagree": 0, "too_close_to_tell": 1}, "mean_difference": -0.0267, "mean_absolute_difference_as_percent_of_the_mean_size": 4.0, "mean_absolute_difference_in_changes_between_members_as_percent_of_their_mean_size": 10.9}, "RPBE against rev-vdW-DF2": {"on_each_member's_sign": {"agree": 3, "disagree": 0}, "on_each_pair's_order": {"agree": 2, "disagree": 0, "too_close_to_tell": 1}, "mean_difference": -0.103, "mean_absolute_difference_as_percent_of_the_mean_size": 15.4, "mean_absolute_difference_in_changes_between_members_as_percent_of_their_mean_size": 36.4}}}]}